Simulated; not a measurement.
{"formula": "Ca2InSbN", "space_group": "P4/mmm", "property": "Mössbauer parameters", "of": {"nucleus": "121Sb"}, "method": {"name": "r²SCAN", "program": "dft", "known_error": "In our tests its isomer shifts missed 16 measured ones by 0.5 mm/s on average, and its quadrupole couplings missed 83 measured ones of various elements, three of them Sb's, by 10% in the median."}, "notes": ["The parameters are for atoms at rest. Velocities are for the γ ray of 37.13 keV. The coupling is eQVzz, for the ground level's tabulated quadrupole moment Q of −543 mb (Stone, IAEA, INDC(NDS)-0833, 2021).", "The isomer shift is against InSb, from the density at the nucleus by a straight line that is fitted to the measured shifts of 16 sites. In our tests that line put InSb itself at +0.47 mm/s, and not at zero. How well it ranks similar crystals hasn't been tested.", "Spin–orbit coupling is left out, which can move the gradients at and beside In and Sb. In our tests it moved some heavy elements' by next to nothing, and Bi's in Bi₂Se₃ by over half."], "structure": {"cell": {"a": 4.903, "c": 4.619}, "sites": [["Ca", "2e", 0, 0.5, 0.5], ["In", "1a", 0, 0, 0], ["Sb", "1c", 0.5, 0.5, 0], ["N", "1b", 0, 0, 0.5]], "relaxed_in": "r²SCAN", "starting_structure": "a calculated one from the Alexandria database"}, "values": {"sites": {"Sb": {"isomer_shift_mm_per_s": 0.79, "quadrupole_coupling_mm_per_s": 7.12, "Vzz_1e21_V_per_m2": -16.2, "asymmetry": 0, "Vzz_axis": "along c"}}}, "ground_state": {"method": "r²SCAN", "program": "dft", "energy_above_hull_meV_per_atom": 99, "magnetic_order": "none"}, "notes_on_the_results": {"notes": ["By Löwdin's projections, Sb's valence shell holds 1.57 s and 3.94 p electrons, of which the p orbital along the axis of Vzz holds 1.44 electrons, and the two across it 1.25 each on average. These counts move charge from anions to cations, so they compare only between sites with like neighbours, and to about 0.03 electron. In our tests an imbalance of under 0.2 electron followed the gradient poorly. In a few test crystals an s electron was worth about −19 mm/s of shift, and a p electron +1."]}, "run_times": {"this_property": ["r²SCAN single point with electric field gradients, 2 runs (5 atoms): 11 s (1,620 k-points) and 22 s (3,528 k-points) on 4 vCPUs (AMD EPYC).", "r²SCAN single point (5 atoms, 768 k-points): 11 s on 4 vCPUs (AMD EPYC).", "Together these used 2.9 vCPU-minutes."]}}